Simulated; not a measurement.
{"formula": "NiPdCuGa", "space_group": "F-43m", "property": "optical response and colour of a metal", "method": {"name": "r²SCAN", "program": "dft", "known_error": "In our tests on 21 metals, its reflectance near 633 nm missed the measured one by 4 percentage points in the median, but by 19 to 28 in copper, TiN and AuAl₂, and in an earlier test by 38 in VN."}, "notes": ["The spectrum is that of independent particles, without local fields or spin–orbit coupling. The free electrons' damping isn't calculated, but taken as 0.1 eV. The transitions between bands are smeared by 0.1 eV, and their lifetimes, which would smooth peaks and dips, are left out.", "A reflectance is a flat surface's at normal incidence, and the colour is that of its mirror reflection in daylight. They and ε are means over polarisations. The film is free-standing and has that mean ε, and the sunlight is AM1.5G. The sphere is far smaller than the wavelength, and a value for a range is a mean over photon energy.", "r²SCAN puts the filled d bands of Cu too high, so any transitions from them begin too low, in a true metal by some tenths of an eV.", "The lowest plasmon is taken as the first energy at which ε₁ rises through zero with an ε₂ under 2, or under 5 if that zero is sharp. The strongest peak of energy loss can lie far higher. Over 8 eV ε₁ often grazes zero, so the plasmon can be many eV wide, and another zero could have counted. Its energy hasn't been tested against measurement."], "structure": {"cell": {"a": 5.864}, "sites": [["Ni", "4a", 0, 0, 0], ["Pd", "4b", 0.5, 0.5, 0.5], ["Cu", "4c", 0.25, 0.25, 0.25], ["Ga", "4d", 0.75, 0.75, 0.75]], "relaxed_in": "r²SCAN", "starting_structure": "a calculated one from the Alexandria database"}, "values": {"unscreened_plasma_energy_of_free_electrons_eV": 6.59, "lowest_plasmon_eV": 14.12, "interband_onset_eV": null, "reflectance_percent": {"450 nm": 51, "550 nm": 57, "633 nm": 55, "650 nm": 55}, "permittivity_at_633_nm": {"ε1": -3.7, "ε2": 15}, "interband_ε2": {"0.5 eV": 38, "0.75 eV": 20, "1 eV": 14, "1.25 eV": 17, "1.5 eV": 15, "2 eV": 15, "3 eV": 8.3, "5 eV": 5.7}, "plasmonic_quality_−ε1/ε2_at_633_nm": 0.25, "colour_CIELAB": {"L*": 79, "a*": -3, "b*": 4, "C*": 5}, "sunlight_absorbed_by_an_opaque_piece_percent": 35, "daylight_through_a_10_nm_film_percent": 30, "absorption_of_a_small_sphere_in_water_um2_per_um3": {"400 to 700 nm": 23, "700 to 1350 nm": 6.3}, "mean_interband_ε2_from_800_to_2500_nm": 19}, "ground_state": {"method": "r²SCAN", "program": "dft", "energy_above_hull_meV_per_atom": 66, "magnetic_order": "none"}, "notes_on_the_results": {"notes": ["The mean ε₁ first rises through zero at 3.71 eV, but with an ε₂ of 6.4 that is too damped to count as a plasmon. The lowest zero that is sharp, or has little loss, is the plasmon at 14.12 eV.", "Up to 8 eV, the mean ε₂ of the transitions between bands has local peaks of 7.8 at 4.4 eV and 8.0 at 6.1 eV. It is already over 1 at 0.3 eV, the lowest energy that is looked at, so no onset is given. A clear window, in which it stays under 1 just above the plasmon, is looked for only where the plasmon lies under 5 eV.", "Between 0.5 and 5 eV, a small sphere of it in water absorbs with its most prominent peak at 4.80 eV, where its cross-section for each volume is 65 μm² per μm³ and ε is −0.12 + 6.0i. The sphere's plasmon needs ε₁ near −3.5 and a small ε₂."]}, "run_times": {"this_property": ["r²SCAN single point with independent-particle optics (4 atoms, 11×11×11 k-mesh, 63 bands, k·p interpolation between the k-points): 43 s on 4 vCPUs (Intel Xeon)."]}}